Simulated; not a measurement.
{"formula": "Ag2ZnGeS4", "space_group": "I-4", "property": "lattice thermal conductivity", "of": {"temperature_K": 300}, "method": {"name": "the phonons' Boltzmann equation with three-phonon, four-phonon and isotope scattering, and wave-like tunnelling between branches, on forces from r²SCAN", "program": "The DFT code, phono3py 4.13 and FourPhonon 1.3, with our own scripts for the force constants", "known_error": "In our test of r²SCAN near 300 K on 7 crystals with such strongly damped phonons, it was typically a factor of 1.4 from the measured value, and mostly too low."}, "notes": ["The crystal is taken as perfectly ordered, and any mixing of its elements on one kind of site, as in a solid solution, would usually lower the conductivity, and greatly if their masses differ widely.", "The conductivity is a mean over directions, for the perfect lattice as it is at 0 K, whether or not that survives to this temperature.", "The force constants were fitted to the forces in 178 randomly displaced supercells, with Born charges found by perturbation theory with r²SCAN.", "The strongest bonds set the cubic forces' share, which says little of a loosely held atom.", "The carriers' medians are weighted by the heat that each mode carries, and that of the free path needn't be the product of the other two. These medians follow whichever modes still carry the heat, so more scattering can raise them.", "Branches are counted from the lowest at each wavevector.", "The phonons' mesh has 1,210 wavevectors, and a listed mode's share of the heat is that of all its equivalent wavevectors together. The modes nearest Γ also stand for the longer waves that the mesh misses, so their shares, and those of the lowest frequencies, depend on the mesh. The four-phonon rates are sampled at random, so the lifetime and share of a mode that is scattered mostly that way can be far off.", "Tunnelling between branches is in the conductivity, and is left out of the shares of the heat and of the medians.", "The grains' walls are taken to scatter every phonon. The values by axis within one grain have the bulk crystal's tunnelling.", "An element's sites are numbered in the order in which the structure lists them.", "Wavevectors q are in the reciprocal axes of the conventional cell.", "The remaining notes are on the crystal's structure and ground state.", "r²SCAN puts Cu's and Ag's filled d levels too high, so such a compound's gap is typically 0.6 to 1.1 eV too narrow, and can close."], "caution": "Some of these results are doubtful; see the notes after them.", "values": {"conductivity_W_per_m_K": 0.74, "conductivity_by_axis_W_per_m_K": {"a": 0.79, "b": 0.79, "c": 0.66}, "isotopically_pure_conductivity_W_per_m_K": 0.75, "conductivity_in_100_nm_grains_W_per_m_K": 0.64, "conductivity_by_axis_within_one_100_nm_grain_W_per_m_K": {"a": 0.68, "b": 0.68, "c": 0.56}, "frequency_below_which_heat_is_carried_in_100_nm_grains_cm-1": {"50%": 39, "90%": 115}, "percent_of_heat_by_the_lowest_three_branches_in_100_nm_grains": 55, "lattice_thermal_diffusivity_mm2_per_s": 0.42, "isochoric_heat_capacity_MJ_per_m3_K": 1.76, "heat_carriers": {"median_free_path_nm": 7.5, "median_speed_km_per_s": 1.5, "median_lifetime_ps": 5.5, "percent_of_heat_capacity_that_carries_half_the_heat": 1.1}, "frequency_below_which_heat_is_carried_cm-1": {"50%": 34, "90%": 111}, "percent_of_heat_by_frequency_cm-1": {"0 to 20": 20, "20 to 40": 39, "40 to 60": 20, "60 to 80": 4, "80 to 100": 3, "100 to 120": 7, "120 to 140": 1, "140 to 160": 2, "over 160": 5}, "percent_of_heat_by_branch": {"1": 22, "2": 23, "3": 16, "4": 6, "5": 11, "6": 4, "7 to 24": 18}, "modes_that_carry_the_most_heat": [{"branch": 2, "at": "q = (1/11, 0, 0)", "equivalent_wavevectors": 4, "frequency_cm-1": 12, "speed_km_per_s": 2.2, "lifetime_ps": 54, "percent_of_heat": 5.8}, {"branch": 3, "at": "q = (0, 0, 1/5)", "equivalent_wavevectors": 2, "frequency_cm-1": 25, "speed_km_per_s": 3.6, "lifetime_ps": 26, "percent_of_heat": 4.9}, {"branch": 3, "at": "q = (1/11, 0, 0)", "equivalent_wavevectors": 4, "frequency_cm-1": 23, "speed_km_per_s": 4.2, "lifetime_ps": 12, "percent_of_heat": 4.7}, {"branch": 1, "at": "q = (1/11, 0, 1/5)", "equivalent_wavevectors": 8, "frequency_cm-1": 13, "speed_km_per_s": 1.5, "lifetime_ps": 35, "percent_of_heat": 3.5}, {"branch": 5, "at": "q = (1/11, 1/11, 1/5)", "equivalent_wavevectors": 8, "frequency_cm-1": 44, "speed_km_per_s": 3.0, "lifetime_ps": 5.9, "percent_of_heat": 1.9}, {"branch": 1, "at": "q = (1/11, 0, 0)", "equivalent_wavevectors": 4, "frequency_cm-1": 10, "speed_km_per_s": 1.9, "lifetime_ps": 22, "percent_of_heat": 1.8}, {"branch": 1, "at": "q = (1/11, 1/11, 1/5)", "equivalent_wavevectors": 8, "frequency_cm-1": 16, "speed_km_per_s": 1.7, "lifetime_ps": 15, "percent_of_heat": 1.7}, {"branch": 2, "at": "q = (1/11, 0, 1/5)", "equivalent_wavevectors": 8, "frequency_cm-1": 19, "speed_km_per_s": 2.0, "lifetime_ps": 9.1, "percent_of_heat": 1.6}], "heat_capacity_weighted_anharmonic_linewidth_percent_of_frequency": 4.2, "cubic_forces_at_classical_thermal_displacements_percent_of_harmonic": 22, "four_phonon_percent_of_heat_carrying_phonons_scattering": 34, "tunnelling_percent_of_conductivity": 16}, "structure": {"cell": {"a": 5.743, "c": 10.414}, "sites": [["Ag", "2a", 0, 0, 0], ["Ag", "2c", 0, 0.5, 0.25], ["Zn", "2b", 0, 0, 0.5], ["Ge", "2d", 0, 0.5, 0.75], ["S", "8g", 0.2101, 0.2598, 0.6275]], "relaxed_in": "r²SCAN", "starting_structure": "a calculated one from the Materials Project"}, "ground_state": {"method": "r²SCAN", "program": "dft", "energy_above_hull_meV_per_atom": 0, "magnetic_order": "none"}, "notes_on_the_results": {"notes": ["The conductivity would be 57% higher without four-phonon scattering, and 1% lower in the relaxation-time approximation.", "Our own correction for the longest sound waves, which phono3py's mesh samples poorly, gives 10% of the conductivity.", "Tunnelling isn't calculated again for the mean values without four-phonon scattering, with one isotope of each element and in grains, but is held at 0.12 W/(m K).", "By the fitted force constants, the lowest optical mode at Γ is 31 cm⁻¹, moving the atoms mostly perpendicular to c, with 80% of its kinetic energy on Ag (44% on Ag2 and 36% on Ag1) and 14% on S; and the lowest mode of the waves that double the cell, at q = (1/2, 0, 1/2), is 32 cm⁻¹, with 67% of its kinetic energy on Ag (36% on Ag1 and 32% on Ag2) and 17% on S. Under 40 cm⁻¹ the fit can be off by tens of cm⁻¹, and can hide a weak instability.", "At 300 K its phonons are strongly damped. Heat then also shifts their frequencies, which is left out, and can change the value by a third or more.", "A separate calculation of its harmonic spectrum, by frozen waves, found no imaginary mode at its own wavevectors."]}, "run_times": {"this_property": ["Drawing of randomly displaced supercells: 1 s on 4 vCPUs (AMD EPYC).", "r²SCAN single point, 74 runs: from 8 s (40 atoms, 9 k-points) to 16 s (40 atoms, 16 k-points) on 16 vCPUs, summing to 14 min.", "r²SCAN single point, 108 runs: from 15 s (24 atoms, 12 k-points) to 36 s (32 atoms, 12 k-points) on 4 vCPUs (AMD EPYC), summing to 42 min.", "r²SCAN DFPT permittivity and Born charges with their ground state (8 atoms, 128 k-points, further k-points of its own for the field's response): 32 s on 16 vCPUs (AMD EPYC).", "phono3py and FourPhonon, phonon Boltzmann transport with three-phonon scattering and randomly sampled four-phonon processes, after a fit of force constants to given forces (8 atoms, 1,210 three-phonon q-points): 3.1 min on 16 vCPUs (AMD EPYC).", "Together these used 7.5 vCPU-hours."]}}